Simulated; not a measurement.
{"material": "amorphous Hf₈₂Mg₁₃La₅ oxide", "family": "amorphous high-κ oxides", "design": {"base": "Hf", "second": "La", "second_percent": 5, "third": "Mg", "third_percent": 13, "fourth": null, "fourth_percent": 0, "nitrogen": 0}, "nominal_atomic_percent": {"Hf": 28.82, "La": 1.76, "Mg": 4.57, "O": 64.85}, "method": "One cell of this glass, which learned potentials quenched from the melt and DFT then relaxed. One cell's values scatter about the glass's. Springs kept the hot anions from pairing. So fast a quench leaves more disorder than a real glass has, and the composition may really crystallise or unmix. VASP then calculated the cells in r²SCAN+rVV10 at one k-point, without spin. A cell counts as relaxed if no force is over 0.15 eV/Å. A learned potential proposes how the ions follow a strain or a field, and directions in which it slides are pinned. That can leave one cell's modulus a fifth too high. The moduli are Voigt's averages, an upper bound. Neighbours are counted within 1.32 times the cation's usual distance to its three nearest anions, and their means are over the cations. The mean bond length averages each kind of bond's median. The formation energy is from the elements' crystals and molecules, whose runs had their own cutoff and k-meshes, with no correction. The electrons' responses are plain r²SCAN's. The spectrum is of independent electrons on a finer mesh, with the empty bands raised by HSE06's shift. Tauc's line is fitted where α is 30,000 to 200,000 per cm, and no gap is given where it ends well below the cells' lowest transitions. The index is at 633 nm, from ε∞ in a finite field, with that spectrum's dispersion.", "check_against_measurements": {"summary": "Against measurements on dense films and bulk glasses of oxides and oxynitrides, this method's mean error, and its root-mean-square error in a change, were: density 1% low and 5% (45 cases); Young's modulus 18% low and 21% (29 cases); index 1% high and 3% (34 cases); dielectric constant κ 3% low and 37% (76 cases); Tauc gap 13% low and 23% (31 cases, and 1 with no value). Over amorphous materials of all sorts, they were 1% high and 2% for 50 bond lengths, and 1% high and 13% for 53 coordination numbers. No formation energy or thermal conductivity was compared.", "properties": {"density": {"bar": "met", "least_change_taken_as_resolved": "12%"}, "Young's modulus": {"bar": "missed, with an error in a change of 21% (23% among films), against a bar of 11% and 64% for predicting no change", "least_change_taken_as_resolved": "26%"}, "refractive index": {"bar": "missed, with an error in a change of 4.1% among films, against a bar of 3.5% and 19% for predicting no change", "least_change_taken_as_resolved": "7%"}, "dielectric constant κ": {"bar": "missed, with an error in a change of 37% (45% among films), against a bar of 15% and 90% for predicting no change", "least_change_taken_as_resolved": "57%"}, "Tauc gap": {"bar": "missed, with an error in a change of 23%, against a bar of 9% and 39% for predicting no change", "least_change_taken_as_resolved": "26%"}, "mean bond length": {"bar": "missed, with an error in a change of 2.7% among films, against a bar of 2% and 22% for predicting no change", "least_change_taken_as_resolved": "4%"}, "mean coordination number": {"bar": "missed, with an error in a change of 13% (15% among films), against a bar of 10% and 69% for predicting no change", "least_change_taken_as_resolved": "17%"}}}, "atoms_in_the_cell": {"Hf": 30, "Mg": 5, "O": 65}, "density_g_per_cm3": 8.864, "youngs_modulus_gpa": 130.518, "mean_coordination": 6.057, "mean_bond_length_angstrom": 2.098, "formation_energy_ev_per_atom": -3.646, "bulk_modulus_gpa": 136.813, "shear_modulus_gpa": 48.664, "failures": [], "structure_from_the_learned_potential": {"cubic_cell_side_angstrom": 10.704, "positions_angstrom": {"Hf": [[8.53, 9.554, 5.159], [5.446, 9.817, 1.972], [8.07, 6.851, 7.131], [9.703, 9.328, 1.202], [0.793, 1.318, 8.894], [1.921, 7.774, 2.722], [4.705, 10.245, 9.625], [5.835, 7.739, 4.739], [2.756, 5.355, 5.049], [4.194, 7.713, 7.131], [10.51, 2.183, 1.122], [10.271, 3.841, 3.873], [5.269, 4.998, 2.21], [2.971, 5.143, 8.939], [8.566, 4.038, 10.111], [6.568, 3.94, 7.807], [0.39, 0.221, 3.653], [1.527, 8.349, 9.164], [8.384, 7.102, 2.913], [6.011, 0.194, 6.811], [6.981, 2.109, 2.561], [9.094, 9.881, 8.391], [3.963, 2.052, 3.98], [0.035, 6.139, 0.438], [0.005, 4.541, 7.526], [8.8, 2.035, 6.291], [7.044, 7.139, 10.435], [4.031, 2.457, 0.377], [3.361, 2.41, 7.287], [2.69, 10.16, 5.863]], "Mg": [[2.149, 4.522, 1.994], [7.545, 1.107, 10.321], [2.454, 10.317, 1.071], [7.244, 4.514, 4.522], [0.538, 7.752, 6.005]], "O": [[4.044, 1.572, 9.129], [0.417, 9.949, 8.686], [4.098, 8.85, 5.233], [7.021, 2.894, 9.499], [6.535, 9.811, 5.165], [9.807, 0.499, 1.991], [8.775, 3.649, 7.699], [6.691, 2.211, 6.646], [6.91, 0.479, 1.365], [10.013, 6.184, 6.715], [9.597, 0.605, 4.932], [1.747, 7.079, 4.574], [7.08, 5.209, 6.312], [3.326, 3.363, 5.447], [4.093, 6.75, 8.82], [4.307, 1.053, 5.977], [9.018, 10.473, 10.296], [4.51, 4.003, 7.993], [2.141, 8.345, 7.19], [3.216, 2.756, 2.235], [1.418, 1.202, 0.198], [3.14, 4.205, 0.009], [0.954, 9.534, 5.074], [10.33, 7.228, 2.19], [5.704, 3.425, 3.67], [6.424, 8.449, 2.968], [4.39, 9.751, 7.663], [6.457, 6.021, 3.443], [1.868, 6.413, 1.337], [4.213, 0.444, 0.76], [2.033, 0.853, 7.264], [3.621, 5.544, 3.079], [6.502, 0.126, 8.84], [10.081, 2.553, 9.887], [0.459, 2.192, 3.112], [8.085, 8.094, 8.828], [8.042, 0.057, 6.827], [9.877, 1.177, 7.776], [8.072, 8.175, 1.1], [1.328, 4.624, 3.851], [5.691, 8.907, 0.058], [8.245, 2.736, 4.193], [7.319, 5.601, 8.9], [1.479, 6.346, 9.487], [10.432, 3.328, 5.82], [9.485, 8.631, 6.704], [6.21, 7.836, 6.866], [4.448, 6.355, 5.629], [10.112, 5.123, 9.386], [1.993, 5.344, 6.981], [5.71, 3.139, 1.172], [0.196, 4.212, 1.395], [3.544, 8.941, 2.279], [7.938, 7.5, 4.987], [5.399, 0.83, 3.291], [0.988, 9.542, 2.131], [2.858, 9.377, 10.075], [8.513, 5.756, 0.632], [9.193, 9.102, 3.324], [8.955, 5.304, 3.668], [8.449, 2.792, 1.182], [5.665, 6.064, 0.635], [2.433, 0.663, 4.154], [10.664, 8.149, 10.482], [1.697, 3.207, 8.33]]}}, "structure_relaxed_by_dft": {"cubic_cell_side_angstrom": 10.687, "positions_angstrom": {"Hf": [[8.534, 9.531, 5.157], [5.455, 9.786, 1.967], [8.059, 6.834, 7.131], [9.686, 9.315, 1.203], [0.799, 1.318, 8.878], [1.926, 7.749, 2.718], [4.688, 10.231, 9.607], [5.838, 7.707, 4.738], [2.746, 5.347, 5.046], [4.185, 7.699, 7.115], [10.511, 2.185, 1.114], [10.248, 3.828, 3.868], [5.237, 4.982, 2.209], [2.968, 5.145, 8.931], [8.538, 4.031, 10.119], [6.561, 3.929, 7.792], [0.396, 0.218, 3.643], [1.524, 8.33, 9.154], [8.369, 7.092, 2.902], [5.998, 0.178, 6.79], [6.964, 2.093, 2.546], [9.09, 9.873, 8.374], [3.968, 2.042, 3.982], [0.022, 6.132, 0.426], [10.684, 4.521, 7.523], [8.782, 2.028, 6.276], [7.024, 7.142, 10.411], [3.982, 2.443, 0.376], [3.353, 2.416, 7.267], [2.685, 10.139, 5.857]], "Mg": [[2.134, 4.53, 1.993], [7.524, 1.097, 10.293], [2.469, 10.297, 1.082], [7.234, 4.509, 4.506], [0.535, 7.736, 6.0]], "O": [[4.025, 1.564, 9.112], [0.433, 9.946, 8.7], [4.101, 8.834, 5.229], [7.006, 2.881, 9.483], [6.537, 9.781, 5.153], [9.81, 0.506, 1.981], [8.752, 3.637, 7.681], [6.673, 2.201, 6.633], [6.924, 0.461, 1.357], [10.002, 6.167, 6.703], [9.581, 0.604, 4.92], [1.74, 7.071, 4.578], [7.073, 5.203, 6.297], [3.317, 3.36, 5.43], [4.071, 6.771, 8.829], [4.3, 1.052, 5.965], [9.018, 10.474, 10.275], [4.503, 3.999, 7.984], [2.136, 8.345, 7.182], [3.212, 2.769, 2.254], [1.476, 1.239, 0.204], [3.122, 4.208, 0.017], [0.939, 9.511, 5.063], [10.318, 7.231, 2.183], [5.695, 3.418, 3.66], [6.431, 8.426, 2.972], [4.367, 9.74, 7.643], [6.439, 6.004, 3.435], [1.861, 6.412, 1.309], [4.232, 0.439, 0.764], [2.028, 0.858, 7.241], [3.597, 5.581, 3.072], [6.487, 0.121, 8.822], [10.07, 2.551, 9.863], [0.465, 2.192, 3.103], [8.07, 8.087, 8.819], [8.028, 0.051, 6.816], [9.873, 1.169, 7.752], [8.052, 8.17, 1.097], [1.318, 4.625, 3.85], [5.686, 8.882, 0.051], [8.232, 2.733, 4.196], [7.297, 5.593, 8.887], [1.45, 6.319, 9.451], [10.418, 3.321, 5.817], [9.491, 8.619, 6.716], [6.206, 7.832, 6.87], [4.443, 6.342, 5.623], [10.066, 5.118, 9.37], [2.002, 5.346, 6.974], [5.683, 3.111, 1.166], [0.189, 4.211, 1.388], [3.553, 8.931, 2.28], [7.94, 7.482, 4.992], [5.403, 0.817, 3.284], [0.994, 9.521, 2.119], [2.856, 9.355, 10.071], [8.494, 5.76, 0.642], [9.177, 9.096, 3.311], [8.936, 5.296, 3.652], [8.444, 2.797, 1.194], [5.664, 6.037, 0.637], [2.438, 0.653, 4.139], [10.634, 8.134, 10.455], [1.688, 3.213, 8.309]]}}, "run_times": ["melt and quench on the learned potential PET-MAD-S 1.6 (with VASP's single points, to correct its pressure), 6 runs (100 to 102 atoms): 4,828 to 8,578 s each on 4 vCPUs (AMD EPYC).", "r²SCAN+rVV10 relaxation in VASP, 6 runs (100 to 102 atoms): 298 to 1,239 s each on 16 vCPUs (AMD EPYC, Intel Xeon).", "r²SCAN response to a field in VASP, 4 runs (100 to 102 atoms): 952 to 3,090 s each on 16 vCPUs (AMD EPYC, Intel Xeon).", "r²SCAN+rVV10 force constants in VASP, 4 runs (100 to 102 atoms): 606 to 1,863 s each on 16 vCPUs (AMD EPYC, Intel Xeon).", "r²SCAN+rVV10 elastic constants in VASP, 6 runs (100 to 102 atoms): 975 to 2,040 s each on 16 vCPUs (AMD EPYC, Intel Xeon).", "HSE06 levels in VASP, 4 runs (100 to 102 atoms): 390 to 455 s each on 16 vCPUs (AMD EPYC).", "r²SCAN optical spectrum in VASP, 4 runs (100 to 102 atoms): 601 to 1,026 s each on 16 vCPUs (AMD EPYC, Intel Xeon)."]}